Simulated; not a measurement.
{"formula": "VIr2Al8", "space_group": "Immm", "property": "Mössbauer parameters", "of": {"nucleus": "193Ir"}, "method": {"name": "r²SCAN", "program": "dft", "known_error": "These runs use's own PAW data, which differ from the ground state's."}, "notes": ["Spin–orbit coupling is left out, which can move the gradients at and beside Ir. In our tests it moved some heavy elements' by next to nothing, and Bi's in Bi₂Se₃ by over half."], "structure": {"cell": {"a": 3.962, "b": 7.46, "c": 11.116}, "sites": [["V", "2a", 0, 0, 0], ["Ir", "4i", 0, 0, 0.3001], ["Al", "4h", 0, 0.1901, 0.5], ["Al", "4j", 0.5, 0, 0.1522], ["Al", "8l", 0, 0.2762, 0.1585]], "relaxed_in": "r²SCAN", "starting_structure": "a calculated one from the Alexandria database"}, "values": {"sites": {"Ir": {"isomer_shift_mm_per_s": 0.49, "quadrupole_splitting_mm_per_s": -2.84, "Vzz_1e21_V_per_m2": -18.0, "asymmetry": 0.37, "Vzz_axis": "along b"}}}, "ground_state": {"method": "r²SCAN", "program": "dft", "energy_above_hull_meV_per_atom": 10, "magnetic_order": "none"}, "notes_on_the_results": {"notes": ["The parameters are for atoms at rest. Velocities are for the γ ray of 73 keV. The splitting has the sign of eQVzz, for the ground level's tabulated quadrupole moment Q of +751 mb (Stone, IAEA, INDC(NDS)-0833, 2021).", "By Löwdin's projections in the DFT code, Ir's d orbitals hold 8.19 electrons, and dxy + dx²−y² − (dxz + dyz)/2 − dz² is −0.01, with z along the axis of Vzz. These counts move charge from anions to cations, so they compare only between sites with like neighbours, and to about 0.03 electron. A positive imbalance makes Vzz more positive, but uneven p orbitals, which aren't counted, often outweigh it.", "The isomer shift is against Ir metal, from the density at the nucleus by a straight line that is fitted to the measured shifts of 7 sites. So few sites make the known error itself unsure, and five of them are complex ions, which we calculated in salts of our own choice."]}, "run_times": {"this_property": ["r²SCAN single point with electric field gradients (11 atoms, 1,152 k-points): 55 s on 4 vCPUs (Intel Xeon).", "r²SCAN single point with electric field gradients on a coarser k-mesh as a check (11 atoms, 540 k-points): 25 s on 4 vCPUs (Intel Xeon).", "r²SCAN single point (11 atoms, 540 k-points): 23 s on 4 vCPUs (AMD EPYC).", "Together these used 6.9 vCPU-minutes."]}}